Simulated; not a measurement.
{"formula": "Sc3I7Cl", "space_group": "Cm", "property": "orbital make-up of the electronic states", "method": {"name": "r²SCAN+rVV10, with Löwdin's projections of the states", "program": "our DFT code", "known_error": "In our tests on 61 crystals, our DFT code and VASP agreed within 0.05 eV on a centre and 1 point on a share nine times in ten, but another choice of orbitals often changes a share by 10 to 60% of itself, and typically moves a centre by 0.1 eV, or by 0.3 for an early metal's d and 0.7 for a metal's p."}, "notes": ["Our DFT code projects the states on free atoms' orbitals, made orthogonal by Löwdin's method, and our own script averages over energy, so counts and shares are approximate.", "A shell's centre is the mean energy of the middle 80% of its filled states, over all its element's atoms, and its marks are the means around their 10% and 90% points. Its count includes its share of the bonds, so a formally empty shell has one too.", "Energies are from the Fermi level, and states are counted down to −17 eV. A shell may have gaps between its marks, so its centre is a mean and needn't be a level. Weight in a distant band can pull a mark far out, and the centre too.", "Densities of states are of both spins, and are converged to about 5%, except beside narrow peaks and in dips. Those at the Fermi level are averaged over about 0.1 eV, so beside a steep edge they take in its tail.", "The rest of the states lies in shells that aren't named, such as most elements' outer s, or in no orbital, as between the atoms. Most metals' empty p shells aren't projected on, so their neighbours' counts and shares take in part of that weight.", "The d shell of Sc is wide enough to take in part of the neighbours' states, so its weight in the filled states and at the Fermi level can be too high.", "These states are calculated without spin–orbit coupling, which would split I 5p.", "The remaining notes are on the crystal's structure and ground state.", "Without a U, r²SCAN+rVV10 can turn an insulating oxide or halide with moments into a metal.", "r²SCAN+rVV10 can give a metal moments that are too large, or that the real one lacks, and can choose the wrong order."], "caution": "The crystal's structure or ground state is in some doubt; see the notes after the results.", "values": {"filled_shells": {"Sc 3d": {"electrons_per_atom": 1.7, "centre_eV": -3.71, "lower_mark_eV": null, "upper_mark_eV": -0.1}, "I 5p": {"electrons_per_atom": 5.3, "centre_eV": -3.83, "lower_mark_eV": -5.3, "upper_mark_eV": -2.4}, "Cl 3p": {"electrons_per_atom": 5.4, "centre_eV": -6.3, "lower_mark_eV": -6.6, "upper_mark_eV": -4.9}}, "states_at_the_fermi_level_per_eV_per_atom": 0.38, "mean_states_per_eV_per_atom_in_ranges_from_the_fermi_level": {"−1.5 to 0 eV": 0.061, "−0.3 to 0 eV": 0.31, "0 to 0.3 eV": 0.41, "0 to 1.5 eV": 1.03}, "shares_at_the_fermi_level_percent": {"Sc 3d": 89, "I 5p": 6, "Cl 3p": 1, "the rest": 5}, "states_at_the_fermi_level_per_eV_per_atom_of_its_element": {"Sc 3d": 1.23, "I 5p": 0.033, "Cl 3p": 0.054}}, "structure": {"cell": {"a": 14.014, "b": 8.083, "c": 9.772, "beta": 135.81}, "sites": [["Sc", "2a", 0, 0, 0], ["Sc", "4b", 0.2427, 0.2442, 0.9973], ["I", "2a", 0.4524, 0, 0.2454], ["I", "2a", 0.54, 0, 0.7535], ["I", "2a", 0.9556, 0, 0.2533], ["I", "4b", 0.2047, 0.2506, 0.25], ["I", "4b", 0.2896, 0.2511, 0.7532], ["Cl", "2a", 0.0643, 0, 0.8041]], "relaxed_in": "r²SCAN+rVV10", "starting_structure": "a calculated one from the Alexandria database"}, "ground_state": {"method": "r²SCAN+rVV10", "program": "our DFT code", "energy_above_hull_meV_per_atom": 29, "magnetic_order": "ferromagnetic", "kind_of_order_is_decided_in_this_method": false}, "notes_on_the_results": {"notes": ["Part of Sc 3d lies far down, among the s bands, which pull its lower mark down to −8.6 eV, so that isn't given as a value.", "Within 1.5 eV of the Fermi level the density of states, per eV and atom and averaged over about 0.1 eV, is highest (2.11) at +0.95 eV. It stays above half of that from +0.68 to +1.18 eV. Unaveraged, it is under 0.002, as in a gap or a very light band, from about −1.98 to −0.28 eV.", "The remaining notes are on the crystal's structure and ground state.", "The magnetic order is undecided, since the lowest states are too close to rank with confidence.", "The ground state's Fermi level lies about 0.3 eV above a gap of about 1.7 eV, with 1 electron between them for every 11 atoms."]}, "run_times": {"this_property": ["Our DFT code, r²SCAN+rVV10 single point with density of states (11 atoms, 6×6×6 k-mesh, 11×11×11 k-mesh for the density of states, spin-polarised): 8.3 min on 16 vCPUs (Intel Xeon)."]}}